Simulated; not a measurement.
{"formula": "LaPdZn3", "space_group": "P6_3/mmc", "property": "plasma frequency and Fermi velocity", "method": {"name": "r²SCAN", "program": "The DFT code and BoltzTraP2 26.3.1", "known_error": "In our tests on 28 metals, its plasma frequencies missed the measured ones by 13% in the median and were mostly too high, most of all in the magnets Fe and FeSn, at 1.7 and 2.6 times the measured."}, "notes": ["BoltzTraP2 interpolated the bands from 624 irreducible k-points. The sums over the Fermi surface are at 300 K, without spin–orbit coupling. The plasma frequency is Drude's, unscreened. All electrons are taken to have one mean free path λ, which isn't calculated. Correlations that make electrons heavier are left out."], "values": {"plasma_frequency_eV": 3.42, "rms_fermi_velocity_1e5_m_per_s": 4.17, "resistivity_times_mean_free_path_1e-16_ohm_m2": 18.8, "lowest_plasma_frequency_eV": 3.41, "highest_plasma_frequency_eV": 3.42, "resistivity_times_mean_free_path_along_best_axis_1e-16_ohm_m2": 18.6, "resistivity_times_mean_free_path_along_worst_axis_1e-16_ohm_m2": 19.2}, "structure": {"cell": {"a": 6.36, "c": 5.547}, "sites": [["La", "2c", "1/3", "2/3", 0.25], ["Pd", "2a", 0, 0, 0], ["Zn", "6h", 0.8066, 0.6132, 0.25]], "relaxed_in": "r²SCAN", "starting_structure": "a calculated one from the Alexandria database"}, "ground_state": {"method": "r²SCAN", "program": "dft", "energy_above_hull_meV_per_atom": 89, "magnetic_order": "none"}, "notes_on_the_results": {"notes": ["The plasma frequency is 3.42 eV in the ab plane and 3.41 along c, with a root mean square of 3.42. On their own k-mesh, these sums have 0.50 states per eV and atom at the Fermi level.", "The resistivity times λ is 18.6 × 10⁻¹⁶ Ω m² in the ab plane and 19.2 along c, with a harmonic mean of 18.8."]}, "run_times": {"this_property": ["r²SCAN single point with band energies (10 atoms, 252 k-points, bands at 50 k-points): 25 s on 4 vCPUs (Intel Xeon).", "r²SCAN single point with band energies, 6 runs (10 atoms, 252 k-points): from 10 s to 34 s (both of those: bands at 320 k-points) on 16 vCPUs, summing to 1.9 min.", "BoltzTraP2, band interpolation and Boltzmann transport, 4 runs (10 atoms, 5 bands): from 5 s (50 irreducible k-points) to 8 s (624 irreducible k-points) on 4 vCPUs (AMD EPYC), summing to 24 s.", "Together these used 33 vCPU-minutes."]}}